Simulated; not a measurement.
{"formula": "Sr2LaOsO6", "space_group": "P2_1/c", "property": "Bader charges", "method": {"name": "r²SCAN, with Bader's analysis of the density", "program": "our DFT code", "known_error": "In our tests on over 100 crystals, our DFT code's and VASP's mean charges of an element differed by 0.01 e in the median, and by about 0.3 e at most, in perchlorates, where our DFT code's match a calculation with all the electrons."}, "notes": ["A Bader charge is not an oxidation state: in a salt it's usually smaller, and in an alloy it also counts how the atoms share the space.", "Our own script averages the atoms' charges, and gives any maximum of the density on a bond between two like atoms of a non-metal or metalloid to those atoms.", "The values leave out spin–orbit coupling.", "The remaining notes are on the crystal's structure and ground state.", "With spin–orbit coupling a gap in r²SCAN is usually too narrow, so it needn't be nearer the real one than the gap without.", "The magnetic orders were compared without spin–orbit coupling, which is strong on Os, and can change which is lowest.", "r²SCAN can choose the wrong magnetic order, or give one to a crystal that really has none."], "caution": "The crystal's structure or ground state is in some doubt; see the notes after the results.", "values": {"mean_charges_e": {"Sr": 1.62, "La": 2.08, "Os": 2.35, "O": -1.28}, "mean_basin_volumes_Å3": {"Sr": 16.9, "La": 18.0, "Os": 10.8, "O": 14.2}}, "structure": {"cell": {"a": 5.87, "b": 6.017, "c": 10.167, "beta": 124.53}, "sites": [["Sr", "4e", 0.2638, 0.0467, 0.75], ["La", "2a", 0, 0, 0], ["Os", "2d", 0.5, 0, 0.5], ["O", "4e", 0.1819, 0.0343, 0.2757], ["O", "4e", 0.2773, 0.6857, 0.0467], ["O", "4e", 0.375, 0.2309, 0.0543]], "relaxed_in": "r²SCAN", "starting_structure": "a calculated one from the Open Quantum Materials Database"}, "ground_state": {"method": "r²SCAN", "program": "our DFT code", "energy_above_hull_meV_per_atom": 6, "magnetic_order": "antiferromagnetic"}, "notes_on_the_results": {"notes": ["The remaining notes are on the crystal's structure and ground state.", "Without a U, the gap in r²SCAN of a compound with moments on an open d shell can be several times too narrow."]}, "run_times": {"this_property": ["Our DFT code, r²SCAN single point with Bader charges (20 atoms, 140 k-points, spin-polarised): 71 s on 16 vCPUs (Intel Xeon)."]}}